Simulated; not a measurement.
{"formula": "AgZnGa5", "space_group": "C2/c", "property": "orbital make-up of the electronic states", "method": {"name": "r²SCAN, with Löwdin's projections of the states", "program": "our DFT code", "known_error": "In our tests on 61 crystals, our DFT code and VASP agreed within 0.05 eV on a centre and 1 point on a share nine times in ten, but another choice of orbitals often changes a share by 10 to 60% of itself, and typically moves a centre by 0.1 eV, or by 0.3 for an early metal's d and 0.7 for a metal's p."}, "notes": ["Our DFT code projects the states on free atoms' orbitals, made orthogonal by Löwdin's method, and our own script averages over energy, so counts and shares are approximate.", "A shell's centre is the mean energy of the middle 80% of its filled states, over all its element's atoms, and its marks are the means around their 10% and 90% points. Its count includes its share of the bonds, so a formally empty shell has one too.", "In our tests against measurement (in arXiv:1505.05245 and arXiv:2007.11150), r²SCAN put the d states of Zn and Cd 1.6 to 3.2 eV too high.", "Energies are from the Fermi level, and states are counted down to −12 eV, or −17 for Zn 3d, Ga 4s and Ga 4p. A shell may have gaps between its marks, so its centre is a mean and needn't be a level. Weight in a distant band can pull a mark far out, and the centre too.", "Densities of states are of both spins, and are converged to about 5%, except beside narrow peaks and in dips. Those at the Fermi level are averaged over about 0.1 eV, so beside a steep edge they take in its tail.", "The rest of the states lies in shells that aren't named, such as most elements' outer s, or in no orbital, as between the atoms. Most metals' empty p shells aren't projected on, so their neighbours' counts and shares take in part of that weight."], "caution": "The crystal's structure or ground state is in some doubt; see the notes after the results.", "values": {"filled_shells": {"Ag 4d": {"electrons_per_atom": 9.6, "centre_eV": -5.85, "lower_mark_eV": -6.7, "upper_mark_eV": -4.5}, "Zn 3d": {"electrons_per_atom": 9.9, "centre_eV": -7.75, "lower_mark_eV": -8.0, "upper_mark_eV": -7.3}, "Ga 4s": {"electrons_per_atom": 1.3, "centre_eV": -5.69, "lower_mark_eV": -9.7, "upper_mark_eV": -1.4}, "Ga 4p": {"electrons_per_atom": 2.1, "centre_eV": -3.88, "lower_mark_eV": -8.7, "upper_mark_eV": -0.6}}, "states_at_the_fermi_level_per_eV_per_atom": 0.32, "mean_states_per_eV_per_atom_in_ranges_from_the_fermi_level": {"−1.5 to 0 eV": 0.35, "−0.3 to 0 eV": 0.33, "0 to 0.3 eV": 0.32, "0 to 1.5 eV": 0.33}, "shares_at_the_fermi_level_percent": {"Ga 4p": 67, "Ga 4s": 21, "Ag 4d": 3, "Zn 3d": 1, "the rest": 9}, "states_at_the_fermi_level_per_eV_per_atom_of_its_element": {"Ag 4d": 0.063, "Zn 3d": 0.011, "Ga 4s": 0.094, "Ga 4p": 0.3}}, "structure": {"cell": {"a": 4.923, "b": 15.789, "c": 6.489, "beta": 89.98}, "sites": [["Ag", "4e", 0, 0.0794, 0.25], ["Zn", "4e", 0, 0.3154, 0.25], ["Ga", "4e", 0, 0.6415, 0.25], ["Ga", "8f", 0.0076, 0.2002, 0.9526], ["Ga", "8f", 0.2047, 0.4572, 0.0954]], "relaxed_in": "r²SCAN", "starting_structure": "a calculated one from the Alexandria database"}, "ground_state": {"method": "r²SCAN", "program": "our DFT code", "energy_above_hull_meV_per_atom": 134, "magnetic_order": "none"}, "notes_on_the_results": {"notes": ["Within 1.5 eV of the Fermi level the density of states, per eV and atom and averaged over about 0.1 eV, is highest (0.38) at −1.25 eV. Within 1.5 eV of the Fermi level it is lowest (0.30) at +0.55 eV.", "The remaining notes are on the crystal's structure and ground state.", "Started from a learned potential's guess instead, DFT relaxes the crystal into another form, with space group C2/c and 18.26 Å³ per atom, which is 31 meV per atom lower, and which the energy above the hull doesn't count."]}, "run_times": {"this_property": ["Our DFT code, r²SCAN single point with density of states (14 atoms, 384 k-points, 1,960-point k-mesh for the density of states): 2.6 min on 16 vCPUs (Intel Xeon)."]}}